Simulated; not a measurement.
{"material": "amorphous Al₄₅B₂₅Ba₂₁Si₉ oxide", "family": "silicate glasses and oxynitrides", "design": {"base": "Al", "second": "Ba", "second_percent": 21, "third": "B", "third_percent": 25, "fourth": "Si", "fourth_percent": 9, "nitrogen": 0}, "nominal_atomic_percent": {"Al": 18.44, "B": 10.25, "Ba": 8.61, "O": 59.02, "Si": 3.69}, "method": "One cell of this glass, which learned potentials quenched from the melt and DFT then relaxed. One cell's values scatter about the glass's. Springs kept the hot anions from pairing. So fast a quench leaves more disorder than a real glass has, and the composition may really crystallise or unmix. VASP then calculated the cells in r²SCAN+rVV10 at one k-point, without spin. A cell counts as relaxed if no force is over 0.15 eV/Å. A learned potential proposes how the ions follow a strain or a field, and directions in which it slides are pinned. That can leave one cell's modulus a fifth too high. The moduli are Voigt's averages, an upper bound. Neighbours are counted within 1.32 times the cation's usual distance to its three nearest anions, and their means are over the cations. The mean bond length averages each kind of bond's median. The formation energy is from the elements' crystals and molecules, whose runs had their own cutoff and k-meshes, with no correction. The electrons' responses are plain r²SCAN's. The spectrum is of independent electrons on a finer mesh, with the empty bands raised by HSE06's shift. Tauc's line is fitted where α is 30,000 to 200,000 per cm, and no gap is given where it ends well below the cells' lowest transitions. The index is at 633 nm, from ε∞ in a finite field, with that spectrum's dispersion.", "check_against_measurements": {"summary": "Against measurements on dense films and bulk glasses of oxides and oxynitrides, this method's mean error, and its root-mean-square error in a change, were: density 1% low and 5% (45 cases); Young's modulus 18% low and 21% (29 cases); index 1% high and 3% (34 cases); dielectric constant κ 3% low and 37% (76 cases); Tauc gap 13% low and 23% (31 cases, and 1 with no value). Over amorphous materials of all sorts, they were 1% high and 2% for 50 bond lengths, and 1% high and 13% for 53 coordination numbers. No formation energy or thermal conductivity was compared.", "properties": {"density": {"bar": "met", "least_change_taken_as_resolved": "12%"}, "Young's modulus": {"bar": "missed, with an error in a change of 21% (23% among films), against a bar of 11% and 64% for predicting no change", "least_change_taken_as_resolved": "26%"}, "refractive index": {"bar": "missed, with an error in a change of 4.1% among films, against a bar of 3.5% and 19% for predicting no change", "least_change_taken_as_resolved": "7%"}, "dielectric constant κ": {"bar": "missed, with an error in a change of 37% (45% among films), against a bar of 15% and 90% for predicting no change", "least_change_taken_as_resolved": "45%"}, "Tauc gap": {"bar": "missed, with an error in a change of 23%, against a bar of 9% and 39% for predicting no change", "least_change_taken_as_resolved": "26%"}, "mean bond length": {"bar": "missed, with an error in a change of 2.7% among films, against a bar of 2% and 22% for predicting no change", "least_change_taken_as_resolved": "4%"}, "mean coordination number": {"bar": "missed, with an error in a change of 13% (15% among films), against a bar of 10% and 69% for predicting no change", "least_change_taken_as_resolved": "17%"}}}, "atoms_in_the_cell": {"Al": 18, "B": 10, "Ba": 9, "O": 59, "Si": 4}, "density_g_per_cm3": 3.372, "youngs_modulus_gpa": 63.699, "mean_coordination": 4.805, "mean_bond_length_angstrom": 2.105, "formation_energy_ev_per_atom": -3.09, "static_dielectric_constant": 8.514, "refractive_index": 1.614, "tauc_gap_ev": 6.176, "bulk_modulus_gpa": 53.648, "shear_modulus_gpa": 24.46, "electronic_dielectric_constant": 2.565, "hse06_gap_between_levels_at_gamma_ev": 5.536, "failures": [], "structure_from_the_learned_potential": {"cubic_cell_side_angstrom": 11.316, "positions_angstrom": {"Al": [[7.374, 7.86, 6.584], [7.775, 1.097, 3.298], [7.893, 3.873, 4.12], [7.969, 9.778, 4.529], [8.085, 6.991, 3.712], [5.698, 6.323, 4.911], [8.158, 10.912, 9.72], [6.576, 11.087, 6.874], [7.406, 5.626, 0.794], [0.544, 4.232, 9.001], [3.529, 8.617, 2.047], [10.54, 1.642, 8.098], [2.714, 6.215, 3.782], [6.459, 8.362, 2.509], [0.359, 7.269, 9.302], [3.493, 10.436, 7.31], [10.705, 5.415, 0.206], [3.044, 2.622, 1.269]], "B": [[7.183, 0.721, 0.809], [1.082, 4.449, 2.51], [7.915, 2.451, 6.609], [3.041, 8.389, 9.123], [1.247, 11.277, 4.523], [8.174, 2.065, 9.108], [9.784, 5.243, 2.478], [1.63, 0.341, 9.17], [9.041, 8.39, 8.84], [3.445, 3.639, 9.733]], "Ba": [[6.844, 4.836, 8.61], [0.151, 9.823, 7.118], [4.921, 1.08, 9.695], [10.589, 2.089, 1.117], [3.297, 5.788, 7.449], [5.905, 8.404, 10.258], [10.592, 5.576, 5.777], [4.424, 0.503, 3.891], [10.958, 8.751, 1.878]], "O": [[3.536, 2.997, 10.96], [3.852, 9.474, 8.767], [11.258, 5.033, 1.901], [1.641, 8.463, 8.991], [6.064, 6.658, 6.624], [0.302, 0.608, 9.068], [9.573, 10.417, 4.842], [2.974, 6.998, 2.267], [8.161, 8.829, 3.046], [7.169, 6.864, 1.973], [0.337, 11.119, 0.97], [8.624, 7.422, 5.422], [10.299, 0.853, 6.553], [4.865, 11.246, 6.671], [9.155, 1.073, 9.357], [11.199, 6.965, 10.96], [3.471, 9.273, 3.722], [7.909, 7.884, 8.265], [7.258, 1.318, 6.32], [10.271, 7.945, 8.424], [10.974, 4.069, 10.505], [6.556, 4.145, 1.158], [2.777, 0.888, 1.464], [2.368, 0.263, 8.031], [4.073, 5.765, 4.788], [8.473, 2.693, 7.889], [9.156, 5.281, 1.08], [1.762, 7.385, 4.786], [11.14, 3.222, 7.812], [2.244, 4.012, 9.225], [1.504, 4.911, 3.7], [4.383, 2.969, 2.349], [3.659, 7.249, 9.483], [5.185, 8.965, 1.534], [7.081, 6.2, 10.545], [2.427, 9.57, 1.047], [9.137, 1.646, 4.179], [9.391, 4.115, 3.233], [7.103, 5.427, 4.203], [6.169, 7.836, 4.159], [7.203, 2.416, 9.894], [4.544, 3.767, 8.94], [6.884, 10.903, 8.568], [8.271, 0.919, 1.614], [2.696, 9.215, 6.332], [2.333, 0.393, 5.101], [8.076, 3.544, 5.823], [0.184, 0.765, 4.143], [7.158, 11.101, 11.156], [1.007, 9.865, 4.379], [8.992, 9.4, 9.772], [6.029, 1.457, 1.098], [6.814, 2.633, 3.306], [1.591, 3.414, 1.804], [6.921, 11.056, 3.875], [0.598, 5.857, 8.275], [7.206, 9.593, 6.138], [9.726, 6.468, 3.174], [2.253, 0.126, 10.392]], "Si": [[10.095, 0.627, 4.961], [1.912, 11.062, 0.663], [2.324, 8.913, 4.792], [5.916, 2.927, 1.898]]}}, "structure_relaxed_by_dft": {"cubic_cell_side_angstrom": 11.244, "positions_angstrom": {"Al": [[7.35, 7.732, 6.601], [7.645, 1.054, 3.291], [8.04, 3.694, 4.247], [7.887, 9.675, 4.603], [8.079, 6.903, 3.73], [5.754, 6.126, 4.898], [7.901, 10.611, 9.925], [6.488, 10.926, 6.949], [7.351, 5.542, 0.819], [0.609, 4.52, 8.83], [3.498, 8.549, 1.98], [10.813, 2.106, 7.597], [2.809, 6.061, 3.696], [6.437, 8.271, 2.535], [0.344, 7.48, 9.34], [3.398, 10.417, 7.272], [10.59, 5.426, 0.152], [3.014, 2.582, 1.246]], "B": [[6.974, 0.635, 0.917], [1.071, 4.358, 2.399], [8.117, 2.238, 6.733], [2.896, 8.536, 9.133], [1.055, 10.992, 4.183], [8.361, 1.736, 9.177], [9.774, 5.186, 2.458], [1.562, 0.624, 9.018], [8.852, 8.27, 9.01], [3.458, 3.73, 9.691]], "Ba": [[6.993, 4.721, 8.53], [0.044, 9.91, 7.051], [4.904, 1.117, 9.663], [10.452, 1.983, 0.657], [3.345, 5.846, 7.369], [5.725, 8.21, 10.247], [10.834, 5.675, 5.536], [4.298, 0.506, 3.903], [10.584, 8.786, 1.729]], "O": [[3.545, 3.045, 10.902], [3.792, 9.557, 8.761], [11.214, 5.017, 1.811], [1.518, 8.772, 9.076], [6.054, 6.51, 6.615], [0.342, 1.259, 8.942], [9.401, 10.466, 5.048], [3.034, 6.901, 2.211], [8.115, 8.798, 3.076], [7.174, 6.781, 2.004], [0.338, 10.992, 0.793], [8.62, 7.434, 5.409], [10.686, 1.146, 6.164], [4.795, 11.217, 6.651], [9.028, 0.698, 9.784], [11.081, 7.015, 10.95], [3.399, 9.198, 3.661], [7.85, 7.692, 8.282], [7.321, 1.195, 6.528], [10.149, 8.202, 8.575], [10.775, 4.218, 10.185], [6.484, 4.094, 1.211], [2.798, 0.842, 1.381], [2.182, 0.319, 7.837], [4.146, 5.553, 4.699], [8.984, 2.216, 7.937], [9.087, 5.167, 1.08], [1.902, 7.19, 4.812], [0.093, 3.709, 7.366], [2.248, 4.157, 9.223], [1.552, 4.804, 3.58], [4.269, 2.995, 2.421], [3.41, 7.326, 9.429], [5.176, 8.872, 1.558], [7.011, 6.07, 10.488], [2.504, 9.504, 0.876], [8.995, 1.708, 4.141], [9.469, 4.084, 3.288], [7.226, 5.277, 4.294], [6.178, 7.665, 4.167], [7.26, 2.321, 9.588], [4.556, 3.836, 8.885], [6.763, 10.641, 8.635], [8.143, 0.812, 1.619], [2.6, 9.207, 6.269], [2.058, 0.314, 4.794], [8.209, 3.381, 6.009], [11.212, 0.446, 3.632], [6.783, 10.921, 11.241], [0.877, 9.558, 4.23], [8.564, 9.023, 10.139], [5.894, 1.463, 1.234], [6.751, 2.623, 3.397], [1.495, 3.287, 1.691], [6.824, 10.965, 3.957], [0.684, 6.171, 8.229], [7.082, 9.45, 6.184], [9.709, 6.445, 3.115], [2.174, 0.292, 10.215]], "Si": [[10.057, 0.674, 4.76], [1.922, 10.981, 0.534], [2.279, 8.775, 4.739], [5.821, 2.943, 2.023]]}}, "run_times": ["melt and quench on the learned potential PET-MAD-S 1.6 (with VASP's single points, to correct its pressure), 6 runs (97 to 102 atoms): 6,298 to 9,281 s each on 4 vCPUs (AMD EPYC).", "r²SCAN+rVV10 relaxation in VASP, 6 runs (97 to 102 atoms): 305 to 1,896 s each on 16 vCPUs (AMD EPYC, Intel Xeon).", "r²SCAN response to a field in VASP, 4 runs (97 to 100 atoms): 1,026 to 2,174 s each on 16 vCPUs (AMD EPYC, Intel Xeon).", "r²SCAN+rVV10 force constants in VASP, 4 runs (97 to 100 atoms): 617 to 788 s each on 16 vCPUs (AMD EPYC).", "r²SCAN+rVV10 elastic constants in VASP, 6 runs (97 to 102 atoms): 808 to 1,312 s each on 16 vCPUs (AMD EPYC).", "HSE06 levels in VASP, 4 runs (97 to 100 atoms): 139 to 230 s each on 16 vCPUs (AMD EPYC, Intel Xeon).", "r²SCAN optical spectrum in VASP, 4 runs (97 to 100 atoms): 572 to 732 s each on 16 vCPUs (AMD EPYC)."]}